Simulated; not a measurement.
{"material": "amorphous SiO₂/largely crystalline HfO₂ with an oxide layer of Lu, at 3.6×10¹⁴ cations/cm²", "family": "thinner and thicker dipole layers between amorphous silica and largely crystalline hafnia", "design": {"dopant": "Lu", "codopant": null, "share": 50, "cations": 4}, "added_cations_1e14_per_cm2": {"Lu": 3.63}, "method": "Learned potentials made this structure. NEP89 quenched the two films, and PET-MAD relaxed them, and then, with every mass set to 25 u, melted the middle of the stack at 5000 K, held it at 3200 K for 4.5 ps, cooled it to 1400 K in 9 ps and then to 100 K, and relaxed it. r²SCAN at 500 eV (PAW, Γ point, dipole correction) then relaxed it for up to 12 steps, towards 0.12 eV/Å. Atoms tagged 0 stayed where the potentials put them, and those tagged 2 moved as one body. The undoped stacks' and crystalline oxides' values were calculated beforehand in the DFT code, with the same PAW files. A threshold shift is the vacuum step of a blank, which is the same stack with a layer of HfO₂, less this stack's. The blank's layer has as many cations as this one. What HSE06 adds to the blank is taken from a blank with eight. No cell was tested for whether bonds still join the silica to the hafnia.", "check_against_measurements": "At this dose the method failed its check. With La, Al and Y, mean shifts from the blank were 0.165 V off, where predicting no shift gives 0.166, though the three came out in the measured order. From the stack with no layer, which wasn't the check's zero, they were 0.05 V off. The measured values were interpolated or scaled from other doses, and the other elements and quantities are unchecked at this one. No measured shift was compared for Lu.", "limits": "There is no silicon channel, gate metal or fixed charge, and the layer was put at the interface by hand. The potentials have no explicit long-range electrostatics. PET-MAD's energies favour large dipoles more than r²SCAN's do, so it probably exaggerates differences between layers. The slab's free faces can set its gap. The melt's height is fixed by an assumed volume for each oxide, which the added thickness mostly repeats.", "note": "This is one small glass. Its step scatters from glass to glass by 0.6 to 1.2 V, depending on the layer, so only the mean of many is a prediction. A state's shares are as the DFT code divides it among the atoms, and another division would give other shares.", "zero_of_the_shifts": "The blank only adds HfO₂ to HfO₂, which should shift nothing, yet its vacuum step lies 0.21 ± 0.05 V from that of the stack with no layer, for an unknown cause. So the zero of these shifts is unsure by about that much, and those from the blank were mostly more negative than the measured ones. This layer's mean shift is negative from the blank and positive from the stack with no layer, so the calculation doesn't show which way it moves a threshold.", "threshold_shift_of_all_cells_V": {"mean": -0.047, "standard_error": 0.087, "cells": 128, "mean_from_the_stack_with_no_layer": 0.166}, "r2SCAN": {"vacuum_step_hafnia_less_silica_eV": -1.576, "slab_gap_eV": 4.084, "highest_filled_state_shares": {"O": 0.93, "Si": 0.03, "Hf": 0.0, "Lu": 0.03}, "lowest_empty_state_shares": {"O": 0.41, "Si": 0.01, "Hf": 0.58, "Lu": 0.0}, "threshold_shift_V": 0.113, "largest_force_left_eV_per_angstrom": 0.072, "dopants": {"Lu": {"effective_coordination_number": 4.44, "oxygen_bond_angstrom": 2.17, "share_of_its_oxygens_on_Si": 0.62, "share_of_its_oxygens_on_Hf": 0.44}}, "Si_O_Si_bridges": 41, "oxygens_on_one_Si": 14, "O_O_bonds": 0}, "structure_from_the_learned_potentials": {"cell_angstrom": [10.5, 10.5, 28.0], "elements": "O Si O Si O O Si Si O Si O Si O O O O Si O O O O Si Si O O O Si O O O O O Si O O O O Si O O O O Si O O Si Si Si O O O Si O O Si O O O O O O Si Si O O O O O Si Si Si Si O O O O O Hf O Hf O Hf O O O O Hf O O O Hf O O O Hf Hf O O O O O Hf O O O Hf O O O O O Hf Hf Hf Hf Hf Hf O O Hf O O O O Hf Hf O Hf O O Hf O Hf O O O O Hf Hf Hf O O O O O O Lu O Lu O O O Lu Lu", "tags": "1100011110000011101010000110011010101000100101000000110010011111111111001212111211112212122112111112212212221221121221222122121222221111221212111111111111", "positions_angstrom": [[2.398, 0.355, 10.071], [5.997, 0.921, 10.152], [5.775, 4.204, 5.596], [0.482, 7.724, 6.24], [7.397, 4.171, 7.606], [2.755, 3.303, 9.845], [3.549, 2.677, 13.238], [10.312, 9.025, 14.915], [4.282, 4.138, 12.935], [7.151, 4.893, 6.159], [1.87, 5.605, 8.475], [2.647, 4.184, 8.485], [4.549, 8.046, 6.497], [10.038, 4.964, 7.471], [6.662, 2.347, 9.638], [5.595, 6.38, 11.172], [5.612, 7.327, 9.87], [0.224, 9.252, 5.695], [7.209, 7.805, 9.898], [6.677, 8.81, 7.61], [3.403, 1.902, 11.842], [1.114, 0.074, 6.148], [10.056, 5.0, 5.84], [2.691, 8.866, 8.401], [0.391, 0.531, 7.516], [6.9, 8.199, 12.744], [4.98, 5.072, 14.044], [0.072, 7.45, 7.815], [1.223, 1.496, 5.367], [10.257, 6.01, 10.031], [0.917, 2.278, 11.318], [8.544, 4.627, 5.335], [3.564, 9.817, 9.464], [0.797, 4.043, 5.359], [3.797, 2.775, 16.893], [3.434, 2.932, 5.651], [7.11, 10.328, 9.81], [5.918, 7.465, 7.128], [4.088, 4.281, 7.75], [10.306, 6.548, 5.357], [10.4, 5.003, 12.657], [8.363, 1.619, 7.701], [0.286, 5.98, 8.496], [9.309, 3.717, 10.559], [2.669, 10.062, 6.201], [6.828, 6.694, 12.218], [9.507, 0.617, 8.323], [7.537, 9.067, 8.956], [5.611, 6.534, 8.421], [2.092, 7.518, 6.188], [8.942, 9.605, 8.428], [4.738, 3.371, 6.554], [9.218, 1.923, 12.455], [9.724, 1.156, 9.818], [7.131, 2.637, 8.091], [1.788, 3.089, 7.613], [8.197, 5.965, 11.721], [5.706, 2.26, 7.324], [6.842, 6.506, 6.192], [6.386, 5.836, 13.596], [2.14, 2.958, 13.945], [9.787, 2.211, 11.004], [3.325, 6.72, 15.941], [4.513, 8.546, 10.083], [3.988, 6.308, 14.525], [1.742, 6.299, 16.009], [5.767, 0.76, 11.707], [4.7, 0.459, 9.211], [2.368, 1.921, 10.646], [9.53, 5.18, 11.244], [1.808, 2.898, 5.975], [3.081, 8.616, 6.835], [7.005, 1.09, 14.635], [2.068, 8.976, 22.661], [5.355, 2.6, 18.816], [5.568, 8.973, 22.656], [5.375, 7.895, 18.633], [0.463, 6.122, 17.78], [9.027, 5.714, 18.736], [3.818, 2.576, 22.223], [0.176, 1.049, 17.306], [3.91, 4.12, 18.367], [7.184, 5.494, 16.786], [5.415, 4.118, 15.233], [3.821, 4.045, 20.832], [7.32, 4.044, 20.841], [7.133, 1.619, 18.608], [2.076, 6.532, 22.605], [2.136, 0.008, 18.954], [0.317, 4.048, 20.844], [7.317, 2.571, 22.227], [6.032, 8.834, 15.243], [3.96, 5.795, 17.151], [9.067, 6.532, 22.612], [0.339, 9.705, 18.245], [0.418, 2.403, 18.706], [5.557, 0.067, 19.025], [9.732, 5.823, 16.092], [9.816, 0.036, 14.646], [2.071, 3.724, 22.652], [7.322, 1.319, 20.641], [3.807, 1.181, 18.413], [3.826, 6.574, 20.646], [0.31, 1.322, 20.646], [9.199, 7.886, 14.425], [5.57, 5.163, 21.129], [0.315, 9.294, 20.847], [7.321, 6.572, 20.65], [9.429, 3.0, 15.412], [3.816, 9.294, 20.84], [9.066, 3.723, 22.66], [8.722, 4.187, 17.004], [3.438, 7.261, 18.635], [3.819, 7.825, 22.233], [8.604, 1.158, 15.746], [0.318, 7.827, 22.24], [9.068, 5.164, 21.136], [1.469, 7.857, 18.488], [5.569, 1.28, 22.593], [7.318, 7.824, 22.237], [3.817, 1.319, 20.641], [9.18, 10.307, 19.112], [7.32, 9.291, 20.842], [5.569, 6.53, 22.606], [5.411, 2.197, 15.725], [0.316, 2.576, 22.231], [4.687, 0.453, 16.7], [5.569, 10.408, 21.124], [0.32, 6.574, 20.655], [9.066, 8.975, 22.665], [2.066, 10.411, 21.129], [5.565, 3.722, 22.653], [7.055, 6.551, 18.498], [1.1, 8.392, 14.195], [7.529, 8.031, 17.267], [2.288, 5.452, 18.955], [2.066, 1.284, 22.597], [9.066, 10.411, 21.13], [5.875, 9.312, 17.178], [2.071, 5.164, 21.13], [5.521, 5.25, 19.078], [9.064, 1.281, 22.604], [0.329, 4.112, 17.67], [8.849, 2.807, 18.681], [2.407, 2.736, 18.935], [10.388, 8.817, 16.552], [0.342, 6.437, 14.327], [7.224, 2.686, 16.765], [0.122, 2.973, 13.616], [3.626, 8.143, 16.675], [4.489, 1.635, 14.069], [7.467, 0.208, 17.175], [7.412, 7.202, 15.272], [6.104, 10.134, 13.388]]}, "structure_after_r2SCAN": {"cell_angstrom": [10.5, 10.5, 28.0], "elements": "O Si O Si O O Si Si O Si O Si O O O O Si O O O O Si Si O O O Si O O O O O Si O O O O Si O O O O Si O O Si Si Si O O O Si O O Si O O O O O O Si Si O O O O O Si Si Si Si O O O O O Hf O Hf O Hf O O O O Hf O O O Hf O O O Hf Hf O O O O O Hf O O O Hf O O O O O Hf Hf Hf Hf Hf Hf O O Hf O O O O Hf Hf O Hf O O Hf O Hf O O O O Hf Hf Hf O O O O O O Lu O Lu O O O Lu Lu", "tags": "1100011110000011101010000110011010101000100101000000110010011111111111001212111211112212122112111112212212221221121221222122121222221111221212111111111111", "positions_angstrom": [[2.472, 0.334, 10.152], [6.021, 0.903, 10.184], [5.775, 4.204, 5.596], [0.482, 7.724, 6.24], [7.397, 4.171, 7.606], [2.765, 3.289, 9.845], [3.712, 2.727, 13.283], [10.649, 8.917, 15.011], [4.54, 4.131, 12.98], [7.151, 4.893, 6.159], [1.87, 5.605, 8.475], [2.647, 4.184, 8.485], [4.549, 8.046, 6.497], [10.038, 4.964, 7.471], [6.668, 2.332, 9.643], [5.686, 6.374, 11.208], [5.649, 7.302, 9.883], [0.224, 9.252, 5.695], [7.242, 7.783, 9.874], [6.677, 8.81, 7.61], [3.488, 1.962, 11.889], [1.114, 0.074, 6.148], [10.056, 5.0, 5.84], [2.691, 8.866, 8.401], [0.391, 0.531, 7.516], [7.045, 8.215, 12.656], [5.278, 5.021, 14.099], [0.072, 7.45, 7.815], [1.223, 1.496, 5.367], [10.324, 5.982, 10.048], [0.988, 2.219, 11.378], [8.544, 4.627, 5.335], [3.593, 9.787, 9.484], [0.797, 4.043, 5.359], [4.19, 2.696, 17.035], [3.434, 2.932, 5.651], [7.135, 10.316, 9.834], [5.918, 7.465, 7.128], [4.088, 4.281, 7.75], [10.306, 6.548, 5.357], [10.527, 4.979, 12.69], [8.363, 1.619, 7.701], [0.286, 5.98, 8.496], [9.4, 3.682, 10.63], [2.669, 10.062, 6.201], [6.964, 6.692, 12.205], [9.507, 0.617, 8.323], [7.537, 9.067, 8.956], [5.611, 6.534, 8.421], [2.092, 7.518, 6.188], [8.942, 9.605, 8.428], [4.738, 3.371, 6.554], [9.307, 1.864, 12.506], [9.762, 1.157, 9.818], [7.131, 2.637, 8.091], [1.788, 3.089, 7.613], [8.311, 5.953, 11.701], [5.706, 2.26, 7.324], [6.842, 6.506, 6.192], [6.627, 5.843, 13.614], [2.317, 3.135, 13.97], [9.852, 2.162, 11.043], [3.714, 6.625, 16.088], [4.531, 8.508, 10.093], [4.298, 6.233, 14.636], [2.133, 6.226, 16.135], [5.805, 0.709, 11.746], [4.737, 0.427, 9.23], [2.447, 1.914, 10.692], [9.644, 5.153, 11.284], [1.808, 2.898, 5.975], [3.081, 8.616, 6.835], [7.16, 0.988, 14.618], [2.553, 8.827, 22.778], [5.794, 2.469, 18.952], [6.053, 8.825, 22.774], [5.812, 7.767, 18.742], [0.883, 5.973, 17.884], [9.478, 5.593, 18.833], [4.304, 2.427, 22.34], [0.898, 0.933, 17.501], [4.356, 3.999, 18.518], [7.61, 5.336, 16.91], [5.777, 4.056, 15.252], [4.306, 3.897, 20.949], [7.806, 3.896, 20.958], [7.551, 1.467, 18.684], [2.562, 6.384, 22.722], [2.706, -0.24, 19.103], [0.803, 3.9, 20.961], [7.803, 2.423, 22.344], [6.436, 8.696, 15.31], [4.367, 5.688, 17.276], [9.553, 6.383, 22.729], [0.833, 9.592, 18.326], [0.88, 2.302, 18.85], [6.028, -0.069, 19.121], [10.146, 5.653, 16.167], [10.095, -0.092, 14.726], [2.557, 3.576, 22.77], [7.808, 1.171, 20.758], [4.24, 1.05, 18.546], [4.312, 6.425, 20.764], [0.796, 1.174, 20.763], [9.552, 7.75, 14.538], [6.056, 5.014, 21.246], [0.801, 9.145, 20.964], [7.806, 6.423, 20.767], [9.724, 2.846, 15.454], [4.302, 9.145, 20.957], [9.552, 3.574, 22.778], [9.145, 4.017, 17.075], [3.87, 7.152, 18.786], [4.305, 7.676, 22.35], [8.769, 1.041, 15.679], [0.803, 7.679, 22.357], [9.554, 5.015, 21.254], [1.893, 7.7, 18.58], [6.055, 1.131, 22.71], [7.804, 7.675, 22.354], [4.302, 1.17, 20.758], [9.683, 10.189, 19.211], [7.806, 9.143, 20.959], [6.055, 6.381, 22.723], [5.672, 2.137, 15.759], [0.802, 2.427, 22.348], [5.119, 0.365, 16.802], [6.054, 10.259, 21.241], [0.806, 6.426, 20.772], [9.552, 8.826, 22.782], [2.552, 10.262, 21.246], [6.051, 3.573, 22.77], [7.5, 6.418, 18.61], [1.438, 8.306, 14.265], [7.919, 7.889, 17.343], [2.74, 5.324, 19.096], [2.552, 1.135, 22.714], [9.552, 10.263, 21.247], [6.269, 9.171, 17.253], [2.557, 5.016, 21.248], [5.983, 5.125, 19.194], [9.55, 1.132, 22.721], [0.768, 3.972, 17.763], [9.273, 2.642, 18.717], [2.867, 2.596, 19.12], [10.785, 8.737, 16.639], [0.749, 6.322, 14.408], [7.55, 2.531, 16.824], [0.302, 2.918, 13.599], [4.06, 8.047, 16.804], [4.582, 1.674, 14.169], [7.897, 0.064, 17.212], [7.79, 7.026, 15.385], [6.201, 10.019, 13.408]]}, "run_times": ["melt and quench of 2 cells with the learned potential PET-MAD, 64 runs (154 atoms): 1,735 to 4,875 s each on 4 vCPUs (AMD EPYC, Intel Xeon).", "r²SCAN relaxation, 128 runs (154 atoms): 93 to 988 s each on 16 vCPUs (AMD EPYC, Intel Xeon).", "HSE06 single point, 4 runs (154 atoms): 385 to 633 s each on 16 vCPUs (AMD EPYC, Intel Xeon)."]}